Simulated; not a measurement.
{"material": "amorphous Hf₉₅Y₅ oxide", "family": "amorphous high-κ oxides", "design": {"base": "Hf", "second": "Y", "second_percent": 5, "third": null, "third_percent": 0, "fourth": null, "fourth_percent": 0, "nitrogen": 0}, "nominal_atomic_percent": {"Hf": 31.93, "O": 66.39, "Y": 1.68}, "method": "One cell of this glass, which learned potentials quenched from the melt and DFT then relaxed. One cell's values scatter about the glass's. Springs kept the hot anions from pairing. So fast a quench leaves more disorder than a real glass has, and the composition may really crystallise or unmix. VASP then calculated the cells in r²SCAN+rVV10 at one k-point, without spin. A cell counts as relaxed if no force is over 0.15 eV/Å. A learned potential proposes how the ions follow a strain or a field, and directions in which it slides are pinned. That can leave one cell's modulus a fifth too high. The moduli are Voigt's averages, an upper bound. Neighbours are counted within 1.32 times the cation's usual distance to its three nearest anions, and their means are over the cations. The mean bond length averages each kind of bond's median. The formation energy is from the elements' crystals and molecules, whose runs had their own cutoff and k-meshes, with no correction. The electrons' responses are plain r²SCAN's. The spectrum is of independent electrons on a finer mesh, with the empty bands raised by HSE06's shift. Tauc's line is fitted where α is 30,000 to 200,000 per cm, and no gap is given where it ends well below the cells' lowest transitions. The index is at 633 nm, from ε∞ in a finite field, with that spectrum's dispersion.", "check_against_measurements": {"summary": "Against measurements on dense films and bulk glasses of oxides and oxynitrides, this method's mean error, and its root-mean-square error in a change, were: density 1% low and 5% (45 cases); Young's modulus 18% low and 21% (29 cases); index 1% high and 3% (34 cases); dielectric constant κ 3% low and 37% (76 cases); Tauc gap 13% low and 23% (31 cases, and 1 with no value). Over amorphous materials of all sorts, they were 1% high and 2% for 50 bond lengths, and 1% high and 13% for 53 coordination numbers. No formation energy or thermal conductivity was compared.", "properties": {"density": {"bar": "met", "least_change_taken_as_resolved": "12%"}, "Young's modulus": {"bar": "missed, with an error in a change of 21% (23% among films), against a bar of 11% and 64% for predicting no change", "least_change_taken_as_resolved": "26%"}, "refractive index": {"bar": "missed, with an error in a change of 4.1% among films, against a bar of 3.5% and 19% for predicting no change", "least_change_taken_as_resolved": "7%"}, "dielectric constant κ": {"bar": "missed, with an error in a change of 37% (45% among films), against a bar of 15% and 90% for predicting no change", "least_change_taken_as_resolved": "57%"}, "Tauc gap": {"bar": "missed, with an error in a change of 23%, against a bar of 9% and 39% for predicting no change", "least_change_taken_as_resolved": "26%"}, "mean bond length": {"bar": "missed, with an error in a change of 2.7% among films, against a bar of 2% and 22% for predicting no change", "least_change_taken_as_resolved": "4%"}, "mean coordination number": {"bar": "missed, with an error in a change of 13% (15% among films), against a bar of 10% and 69% for predicting no change", "least_change_taken_as_resolved": "17%"}}}, "atoms_in_the_cell": {"Hf": 33, "O": 66}, "density_g_per_cm3": 9.268, "youngs_modulus_gpa": 141.586, "mean_coordination": 6.394, "mean_bond_length_angstrom": 2.096, "formation_energy_ev_per_atom": -3.709, "bulk_modulus_gpa": 110.887, "shear_modulus_gpa": 54.998, "failures": [], "structure_from_the_learned_potential": {"cubic_cell_side_angstrom": 10.772, "positions_angstrom": {"Hf": [[6.396, 7.772, 0.058], [1.646, 2.707, 8.601], [4.532, 10.692, 0.225], [6.206, 9.03, 5.503], [5.491, 5.993, 4.981], [2.957, 0.345, 3.813], [2.158, 9.389, 9.203], [3.286, 6.553, 7.289], [7.002, 0.319, 8.605], [0.531, 3.093, 3.428], [6.912, 3.391, 7.251], [8.966, 6.346, 1.81], [2.737, 3.463, 1.05], [4.141, 0.958, 7.151], [10.581, 4.714, 6.999], [4.304, 8.54, 2.592], [8.711, 8.365, 8.15], [3.453, 3.421, 4.743], [8.068, 5.399, 9.504], [9.387, 1.338, 6.677], [7.941, 10.192, 0.991], [6.05, 4.762, 2.038], [5.268, 2.968, 10.152], [1.046, 8.793, 2.254], [9.328, 7.668, 5.11], [6.309, 1.426, 4.248], [3.452, 6.579, 0.071], [0.313, 0.74, 0.845], [0.392, 6.056, 10.247], [8.367, 2.483, 1.848], [1.18, 9.498, 6.168], [8.57, 4.599, 4.53], [9.39, 10.535, 3.878]], "O": [[10.721, 7.231, 1.238], [2.658, 7.688, 1.712], [1.035, 1.399, 9.895], [4.074, 1.877, 0.762], [4.979, 7.479, 6.34], [7.915, 0.534, 5.217], [8.72, 4.358, 7.999], [7.136, 5.869, 0.609], [9.075, 1.154, 0.406], [7.702, 8.03, 6.5], [1.481, 5.775, 6.868], [8.411, 2.936, 5.784], [9.858, 1.64, 3.111], [8.041, 8.968, 4.197], [2.645, 9.0, 3.863], [6.818, 3.275, 0.775], [0.943, 10.305, 7.947], [4.499, 4.577, 0.705], [4.32, 1.953, 3.645], [5.532, 7.793, 3.968], [6.351, 4.325, 9.009], [7.246, 5.824, 3.341], [2.351, 4.052, 3.072], [0.083, 2.617, 7.216], [9.722, 6.794, 8.967], [6.295, 0.804, 10.5], [3.933, 5.08, 5.937], [3.595, 0.164, 9.031], [6.839, 4.903, 5.861], [0.935, 2.616, 1.415], [4.212, 8.69, 10.307], [1.878, 2.039, 4.478], [9.702, 6.373, 3.643], [2.913, 10.741, 5.856], [4.753, 4.709, 3.594], [5.496, 2.301, 5.913], [3.232, 3.307, 9.698], [7.156, 7.135, 9.039], [9.792, 9.928, 1.867], [2.957, 2.544, 6.961], [7.609, 9.462, 9.796], [1.281, 9.754, 0.291], [5.253, 10.426, 4.319], [7.03, 3.174, 3.336], [10.334, 8.331, 6.744], [0.003, 8.85, 4.153], [4.092, 6.163, 9.021], [1.258, 0.106, 2.65], [10.627, 4.089, 4.981], [8.039, 1.921, 8.145], [5.533, 1.973, 8.376], [0.671, 4.439, 8.982], [9.218, 5.878, 6.037], [9.372, 4.1, 2.587], [10.592, 0.221, 5.48], [5.812, 10.326, 7.147], [7.511, 0.678, 2.559], [3.731, 10.398, 2.007], [5.953, 9.475, 1.276], [1.967, 5.241, 0.493], [8.759, 10.377, 7.746], [5.057, 6.934, 1.408], [9.485, 5.11, 0.205], [2.534, 8.432, 7.333], [1.813, 7.416, 9.735], [8.057, 8.103, 1.188]]}}, "structure_relaxed_by_dft": {"cubic_cell_side_angstrom": 10.756, "positions_angstrom": {"Hf": [[6.366, 7.76, 0.043], [1.639, 2.694, 8.577], [4.519, 10.683, 0.232], [6.205, 9.025, 5.486], [5.491, 5.984, 4.99], [2.937, 0.355, 3.802], [2.153, 9.378, 9.187], [3.301, 6.545, 7.297], [7.0, 0.318, 8.6], [0.523, 3.117, 3.415], [6.909, 3.378, 7.241], [8.95, 6.334, 1.801], [2.729, 3.45, 1.064], [4.15, 0.95, 7.141], [10.557, 4.717, 6.989], [4.311, 8.537, 2.603], [8.697, 8.34, 8.131], [3.452, 3.419, 4.75], [8.055, 5.383, 9.493], [9.385, 1.327, 6.674], [7.913, 10.162, 0.996], [6.027, 4.771, 2.038], [5.246, 2.978, 10.124], [1.042, 8.767, 2.244], [9.315, 7.664, 5.094], [6.302, 1.416, 4.224], [3.439, 6.555, 0.096], [0.291, 0.736, 0.849], [0.395, 6.037, 10.226], [8.342, 2.485, 1.834], [1.185, 9.474, 6.147], [8.553, 4.591, 4.533], [9.391, 10.534, 3.86]], "O": [[10.701, 7.22, 1.232], [2.665, 7.687, 1.709], [1.033, 1.393, 9.885], [4.068, 1.881, 0.762], [4.968, 7.477, 6.343], [7.915, 0.549, 5.206], [8.706, 4.343, 7.987], [7.12, 5.862, 0.604], [9.04, 1.144, 0.404], [7.686, 8.013, 6.477], [1.484, 5.776, 6.869], [8.419, 2.93, 5.776], [9.851, 1.642, 3.074], [8.028, 8.974, 4.181], [2.637, 8.99, 3.867], [6.795, 3.285, 0.769], [0.943, 10.301, 7.93], [4.475, 4.578, 0.717], [4.308, 1.95, 3.644], [5.528, 7.775, 3.974], [6.34, 4.318, 8.989], [7.225, 5.82, 3.347], [2.344, 4.056, 3.062], [0.089, 2.617, 7.198], [9.713, 6.761, 8.934], [6.281, 0.803, 10.493], [3.941, 5.07, 5.957], [3.595, 0.165, 9.015], [6.838, 4.883, 5.855], [0.933, 2.603, 1.412], [4.217, 8.677, 10.302], [1.867, 2.052, 4.463], [9.681, 6.36, 3.635], [2.916, 10.734, 5.84], [4.741, 4.703, 3.606], [5.494, 2.289, 5.899], [3.226, 3.301, 9.68], [7.153, 7.125, 9.019], [9.779, 9.908, 1.857], [2.965, 2.539, 6.942], [7.605, 9.442, 9.785], [1.268, 9.735, 0.288], [5.25, 10.398, 4.281], [7.021, 3.171, 3.333], [10.321, 8.319, 6.735], [0.006, 8.834, 4.141], [4.116, 6.165, 9.034], [1.239, 0.1, 2.647], [10.607, 4.098, 4.977], [8.04, 1.913, 8.129], [5.539, 1.966, 8.361], [0.669, 4.423, 8.969], [9.194, 5.882, 6.035], [9.353, 4.099, 2.577], [10.589, 0.223, 5.462], [5.817, 10.317, 7.126], [7.495, 0.676, 2.561], [3.706, 10.385, 2.004], [5.932, 9.459, 1.282], [1.95, 5.222, 0.5], [8.749, 10.352, 7.741], [5.056, 6.918, 1.424], [9.473, 5.088, 0.2], [2.534, 8.424, 7.327], [1.815, 7.4, 9.721], [8.032, 8.084, 1.185]]}}, "run_times": ["melt and quench on the learned potential PET-MAD-S 1.6 (with VASP's single points, to correct its pressure), 5 runs (101 atoms): 8,477 to 12,310 s each on 4 vCPUs (AMD EPYC).", "r²SCAN+rVV10 relaxation in VASP, 6 runs (99 to 101 atoms): 269 to 2,681 s each on 16 vCPUs (AMD EPYC, Intel Xeon).", "r²SCAN response to a field in VASP, 4 runs (101 atoms): 1,623 to 1,997 s each on 16 vCPUs (AMD EPYC).", "r²SCAN+rVV10 force constants in VASP, 4 runs (101 atoms): 537 to 1,081 s each on 16 vCPUs (AMD EPYC, Intel Xeon).", "r²SCAN+rVV10 elastic constants in VASP, 6 runs (99 to 101 atoms): 896 to 1,448 s each on 16 vCPUs (AMD EPYC, Intel Xeon).", "HSE06 levels in VASP, 4 runs (101 atoms): 305 to 379 s each on 16 vCPUs (AMD EPYC).", "r²SCAN optical spectrum in VASP, 4 runs (101 atoms): 594 to 1,017 s each on 16 vCPUs (AMD EPYC).", "melt and quench on the learned potential PET-MAD-S 1.6 (99 atoms): 3,084 s on 4 vCPUs (Intel Xeon)."]}